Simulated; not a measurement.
{"formula": "Ca2Ga3Al5", "space_group": "P-4m2", "property": "Bader charges", "method": {"name": "r²SCAN, with Bader's analysis of the density", "program": "our DFT code", "known_error": "In our tests on over 100 crystals, our DFT code's and VASP's mean charges of an element differed by 0.01 e in the median, and by about 0.3 e at most, in perchlorates, where our DFT code's match a calculation with all the electrons."}, "notes": ["Sites are numbered by element in the order of the structure's list, and are given only where an element's atoms differ by 0.05 e or more.", "A Bader charge is not an oxidation state: in a salt it's usually smaller, and in an alloy it also counts how the atoms share the space.", "Our own script averages the atoms' charges, and gives any maximum of the density on a bond between two like atoms of a non-metal or metalloid to those atoms.", "Electrons between the atoms, as in an electride, count as an atom's unless the density has a maximum there."], "structure": {"cell": {"a": 4.302, "c": 10.985}, "sites": [["Ca", "2g", 0, 0.5, 0.2458], ["Ga", "1a", 0, 0, 0], ["Ga", "2g", 0, 0.5, 0.8662], ["Al", "1b", 0.5, 0.5, 0], ["Al", "1c", 0.5, 0.5, 0.5], ["Al", "1d", 0, 0, 0.5], ["Al", "2g", 0, 0.5, 0.64]], "relaxed_in": "r²SCAN", "starting_structure": "a calculated one from the Alexandria database"}, "values": {"mean_charges_e": {"Ca": 1.38, "Ga": -1.14, "Al": 0.13}, "charges_of_unlike_sites_e": {"Ga1": -0.26, "Ga2": -1.57, "Al1": 1.07, "Al2": 0.0, "Al3": 0.02, "Al4": -0.23}, "mean_basin_volumes_Å3": {"Ca": 14.9, "Ga": 25.9, "Al": 19.1}}, "ground_state": {"method": "r²SCAN", "program": "our DFT code", "energy_above_hull_meV_per_atom": 44, "magnetic_order": "none"}, "notes_on_the_results": {"notes": ["The remaining notes are on the crystal's structure and ground state.", "Another structure of this formula, one from Alexandria in space group Ibam, lies 24 meV per atom below the crystal."]}, "run_times": {"this_property": ["Our DFT code, r²SCAN single point with Bader charges (10 atoms, 432 k-points): 26 s on 4 vCPUs (AMD EPYC)."]}}